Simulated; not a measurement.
{"formula": "HgBe2Br6", "space_group": "C2/c", "property": "relaxed structure and formation energy", "method": {"name": "r²SCAN+rVV10", "program": "dft"}, "notes": ["A learned potential took the relaxation's first steps, and DFT finished it. No distortion of lower symmetry was looked for, except any that an order of spins or orbitals brings, so the crystal may be unstable against one.", "The values with spin–orbit coupling rest on a further run, with no atom moved. All the others leave it out.", "The hull is built from a list of measured and predicted phases of these elements, in the same method. Most of those were relaxed by a learned potential and then loosely by DFT, which in a few left the potential's cell as it was.", "A label such as Br1 counts that element's sites, in the structure's order.", "The formation energy is relative to solid Hg, hcp Be and solid Br₂.", "Our list of phases has no other structure of this formula, so none was compared.", "The gap of a halide in r²SCAN+rVV10 is typically 25 to 35% too narrow, by our tests.", "With spin–orbit coupling a gap in r²SCAN+rVV10 is usually too narrow, so it needn't be nearer the real one than the gap without."], "structure": {"cell": {"a": 13.405, "b": 12.75, "c": 6.24, "beta": 114.03}, "sites": [["Hg", "4e", 0, 0.2051, 0.25], ["Be", "8f", 0.2056, 0.4231, 0.2826], ["Br", "8f", 0.1201, 0.0808, 0.6169], ["Br", "8f", 0.1312, 0.2829, 0.0752], ["Br", "8f", 0.1472, 0.4331, 0.5627]], "relaxed_in": "r²SCAN+rVV10", "before_relaxation": {"source": "a calculated one from the Alexandria database", "space_group": "C2/c", "cell": {"a": 13.726, "b": 14.006, "c": 6.331, "beta": 114.63}, "sites": [["Hg", "4e", 0, 0.2194, 0.25], ["Be", "8f", 0.2193, 0.4263, 0.3114], ["Br", "8f", 0.1109, 0.0931, 0.6006], ["Br", "8f", 0.1321, 0.3027, 0.0973], ["Br", "8f", 0.1705, 0.4398, 0.6005]]}}, "values": {"formation_energy_eV_per_atom": -0.917, "energy_above_hull_meV_per_atom": 22, "cohesive_energy_eV_per_atom": 2.85, "band_gap_eV": 2.62, "gap_is_direct": false, "least_direct_gap_eV": 2.64, "density_g_per_cm3": 4.76, "volume_Å3_per_atom": 27.06, "magnetic_order": "none", "formation_energy_with_spin_orbit_eV_per_atom": -0.913, "band_gap_with_spin_orbit_eV": 2.52, "least_direct_gap_with_spin_orbit_eV": 2.52, "dimensions_of_bonding": 3, "is_polar": false, "nearest_neighbours_Å": {"Be–Br": 2.16, "Hg–Br": 2.61}, "neighbours": {"Hg": "4 Br (2 at 2.61 and 2 at 2.71 Å) [HgBr₄, with angles of 98, 108 and 135°]", "Be": "4 Br (1 at 2.16, 2 at 2.19 and 1 at 2.23 Å) [BeBr₄ tetrahedron, angles 105 to 118°]", "Br1": "1 Be at 2.16 Å and 1 Hg at 2.71 Å", "Br2": "1 Be at 2.19 Å and 1 Hg at 2.61 Å", "Br3": "2 Be at 2.19 and 2.23 Å (113° apart)"}, "shortest_distances_of_other_pairs_Å": {"Be–Be": 3.68, "Hg–Be": 3.86}, "lowest_mixture_of_other_formulas": [{"formula": "BeBr2", "space_group": "Ibam", "share_of_atoms": 0.667, "formation_energy_eV_per_atom": -1.137, "structure_is_from": "the Materials Project"}, {"formula": "HgBr2", "space_group": "Cmc2_1", "share_of_atoms": 0.333, "formation_energy_eV_per_atom": -0.542, "structure_is_from": "the Materials Project"}], "energy_above_that_mixture_meV_per_atom": 22}, "notes_on_the_results": {"notes": ["Through its 4 Br, Hg shares corners with 4 Be. Through its 4 Br, Be shares corners with 2 Hg and 2 Be (Be–Br–Be 113°).", "No moments survive from a start with parallel spins.", "The band gap is indirect, from the zone-boundary point k = (0.5, 0.5, 0) to Γ. The least direct gap lies at Γ. Here k is in the reciprocal axes of the conventional cell."], "on_the_method": {"known_error": "On compounds with a large volume per atom in our tests, it missed measured formation enthalpies by 0.06 eV per atom and volumes by 1.7% on average. Its competing phases and elements may have used any of our builds. Put on one zero, their energies agreed within 0.13 meV per atom in nine of ten, but about one magnetic run in fifty ended in another state."}}, "run_times": {"relaxation_and_ground_state": ["The learned potential PET-MAD, first guess at the structure, which DFT may not use (18 atoms): 14 s on 4 vCPUs (Intel Xeon).", "r²SCAN+rVV10 single point, 2 runs (18 atoms): 5 s (24 k-points, spin-polarised) and 10 s (81 k-points) on 16 vCPUs.", "r²SCAN+rVV10 single point (18 atoms, 18 k-points): 21 s on 4 vCPUs (Intel Xeon).", "r²SCAN+rVV10 relaxation (18 atoms, 24 k-points, 10 steps): 9 s on 16 vCPUs (AMD EPYC).", "r²SCAN+rVV10 single point with band energies, 3 runs (18 atoms, 24 k-points): from 9 s (bands at 38 k-points) to 19 s (bands at 68 k-points) on 16 vCPUs (Intel Xeon), summing to 42 s.", "r²SCAN+rVV10+SOC single point with band energies, 2 runs (18 atoms, 18 k-points): 12 s (bands at 12 k-points) and 41 s (with a search for the band edges over many further k-points) on 16 vCPUs.", "Together these used 34 vCPU-minutes."]}}